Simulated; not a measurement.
{"formula": "MgCo2SbO6", "space_group": "R3", "property": "magnetic ordering temperature, exchange couplings and magnons", "method": {"name": "r²SCAN+U (U = 2.3 eV on Co) fit to collinear orders' energies, with a classical Monte Carlo", "program": "The DFT code and UppASD 6.0.2", "known_error": "On oxides and fluorides with a U it was mostly too low, and came within a quarter of the measured ordering temperature for 7 of 9 in our first test but only 1 of 11 in a second, where it gave 0.1 to 2 times the measured one, and it was far too high for a ferromagnetic iodide."}, "notes": ["The couplings are from the energies of collinear orders, with the relaxed crystal held. 18 runs were made, in cells of up to 40 atoms. The k-meshes have 24 to 60 points.", "The Curie–Weiss temperature is much rougher than an ordering temperature, and can have the wrong sign where couplings compete.", "A coupling's neighbours are the number of such pairs that an atom of its first site has, on average.", "With the same couplings, quantum spins S would have mean-field and Curie–Weiss temperatures (S + 1)/S times as large as these classical ones.", "With a U the couplings and magnons may still be too strong. Classical spins order too low, which can hide that in the temperature.", "An element's sites are numbered as they come in the structure.", "The values leave out spin–orbit coupling.", "The remaining notes are on the crystal's structure and ground state.", "In our tests on oxides, the gap in r²SCAN with a U missed measured ones by 0.5 eV on average, and was about as often too wide as too narrow.", "r²SCAN+U can choose the wrong magnetic order, or give one to a crystal that really has none."], "caution": "Some of these results are doubtful; see the notes after them.", "structure": {"cell": {"a": 5.066, "c": 13.924}, "sites": [["Mg", "3a", 0, 0, 0], ["Co", "3a", 0, 0, 0.2], ["Co", "3a", 0, 0, 0.7202], ["Sb", "3a", 0, 0, 0.5146], ["O", "9b", 0.0148, 0.305, 0.1126], ["O", "9b", 0.0342, 0.6883, 0.2702]], "relaxed_in": "r²SCAN+U (U = 2.3 eV on Co)", "starting_structure": "a calculated one from the Alexandria database"}, "values": {"curie_temperature_K": 47, "mean_field_temperature_K": 57, "curie_weiss_temperature_K": 57, "model_keeps_the_order": true, "magnon_bandwidth_meV": 22, "spin_wave_stiffness_meV_Å2": 60, "exchange_stiffness_pJ_per_m": 0.7, "mean_spins_with_what_they_induce_μB": {"Co2": 3.0}, "chief_couplings": [{"pair": "Co2–Co2", "distance_Å": 5.07, "neighbours": 6, "J_meV": -0.25}, {"pair": "Co2–Co2", "distance_Å": 5.49, "neighbours": 6, "J_meV": 1.7}, {"pair": "Co2–Co2", "distance_Å": 7.47, "neighbours": 6, "J_meV": 1.02}]}, "ground_state": {"method": "r²SCAN+U", "program": "dft", "energy_above_hull_meV_per_atom": 33, "magnetic_order": "ferromagnetic"}, "notes_on_the_results": {"notes": ["They are fitted to E = −Σ J e·e over pairs of unit vectors, so a positive J favours parallel spins. There are 6 couplings, out to 9.0 Å, which take in those of longer bonds. Of the couplings, 3 are too small to tell from none, and taken as none. The fit misses the energies by 0.36 meV per spin, where those energies span 17 meV per spin. So large a misfit could hide weak couplings that matter, so the results are rough.", "All of one atom's couplings add up to: Co2 +14.8 meV.", "In the model this order is stable against every small turn, so no spiral, canting or other order lies lower.", "The magnons are from linear spin-wave theory without anisotropy. Their stiffness is the geometric mean of three principal values that run from 43 to 120 meV Å²."]}, "run_times": {"this_property": ["r²SCAN+U single point, 2 runs (20 atoms, 49 k-points, spin-polarised): 22 to 72 s each on 4 vCPUs (AMD EPYC).", "r²SCAN+U single point, 16 runs (spin-polarised): from 16 s (20 atoms, 54 k-points) to 2.6 min (40 atoms, 30 k-points) on 16 vCPUs (AMD EPYC), summing to 16 min.", "UppASD, classical Heisenberg Monte Carlo temperature scan with the model's ground state and spin waves (1 spin and 9 couplings per cell, supercells of some thousands of spins): 30 s on 16 vCPUs (AMD EPYC).", "Together these used 4.5 vCPU-hours."]}}